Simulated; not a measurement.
{"formula": "Rb2KVS4", "space_group": "Pmmn", "property": "Bader charges", "method": {"name": "r²SCAN+rVV10, with Bader's analysis of the density", "program": "our DFT code", "known_error": "In our tests on over 100 crystals, our DFT code's and VASP's mean charges of an element differed by 0.01 e in the median, and by about 0.3 e at most, in perchlorates, where our DFT code's match a calculation with all the electrons."}, "notes": ["Sites are numbered by element in the order of the structure's list, and are given only where an element's atoms differ by 0.05 e or more.", "A Bader charge is not an oxidation state: in a salt it's usually smaller, and in an alloy it also counts how the atoms share the space.", "Our own script averages the atoms' charges, and gives any maximum of the density on a bond between two like atoms of a non-metal or metalloid to those atoms.", "The remaining notes are on the crystal's structure and ground state.", "The gap in r²SCAN+rVV10 is typically 20 to 30% too narrow, by our tests."], "structure": {"origin_choice": 2, "cell": {"a": 6.718, "b": 10.203, "c": 6.993}, "sites": [["Rb", "4e", 0.25, 0.0032, 0.1886], ["K", "2a", 0.25, 0.25, 0.6169], ["V", "2b", 0.25, 0.75, 0.8126], ["S", "4e", 0.25, 0.5727, 0.6455], ["S", "4f", 0.4971, 0.25, 0.0017]], "relaxed_in": "r²SCAN+rVV10", "starting_structure": "a calculated one from the Alexandria database"}, "values": {"mean_charges_e": {"Rb": 0.82, "K": 0.86, "V": 1.62, "S": -1.03}, "charges_of_unlike_sites_e": {"S1": -1.05, "S2": -1.0}, "mean_basin_volumes_Å3": {"Rb": 27.8, "K": 25.0, "V": 9.7, "S": 37.1}}, "ground_state": {"method": "r²SCAN+rVV10", "program": "our DFT code", "energy_above_hull_meV_per_atom": 56, "magnetic_order": "none"}, "run_times": {"this_property": ["Our DFT code, r²SCAN+rVV10 single point with Bader charges (16 atoms, 90 k-points): 8 s on 16 vCPUs (AMD EPYC)."]}}